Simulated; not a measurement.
{"formula": "SrBiO2F", "space_group": "P2_1/m", "property": "band gap under pressure", "method": {"name": "r²SCAN, from cells of slightly less and more volume with the shape and atoms relaxed, at 0 K", "program": "dft", "known_error": "In our tests of r²SCAN on nine mostly stiff crystals without moments, the gap's dE/d ln V was on average 1.0 eV from the measured one and its dE/dP 7 meV per GPa, though a soft crystal's error per GPa can be many times that."}, "notes": ["The slopes leave out spin–orbit coupling, which can change them.", "The remaining notes are on the crystal's structure and ground state.", "With spin–orbit coupling a gap in r²SCAN is usually too narrow, so it needn't be nearer the real one than the gap without."], "caution": "Some of these results are doubtful; see the notes after them.", "structure": {"cell": {"a": 6.468, "b": 4.128, "c": 8.059, "beta": 118.51}, "sites": [["Sr", "2e", 0.2168, 0.25, 0.4605], ["Bi", "2e", 0.203, 0.25, 0.9613], ["O", "2e", 0.0338, 0.25, 0.672], ["O", "2e", 0.9486, 0.25, 0.0691], ["F", "2e", 0.5304, 0.25, 0.3745]], "relaxed_in": "r²SCAN", "starting_structure": "a calculated one from the Open Quantum Materials Database"}, "values": {"gap_slope_with_pressure_meV_per_GPa": -81.1, "gap_slope_with_log_volume_eV": 2.93, "least_direct_gap_slope_with_log_volume_eV": 0.42, "hydrostatic_bulk_modulus_GPa": 36.1}, "ground_state": {"method": "r²SCAN", "program": "dft", "energy_above_hull_meV_per_atom": 43, "band_gap_eV": 3.16, "band_gap_with_spin_orbit_eV": 3.01, "magnetic_order": "none"}, "notes_on_the_results": {"notes": ["With 2% less and more volume (steps of 0.02 in ln V), and the shape and atoms relaxed, the pressure changes by +0.77 and −0.68 GPa, which is a bulk modulus of 36.1 GPa. Each 1% of volume changes a by 0.46%, b by 0.11% and c by 0.09%, and the angles too.", "The r²SCAN gap changes by −57 meV when squeezed and by +61 meV when stretched, so dE/d ln V is 2.93 eV and dE/dP is −81.1 meV per GPa.", "The least direct gap changes by −7 meV when squeezed and by +10 meV when stretched, so its dE/d ln V is 0.42 eV and its dE/dP is −11.5 meV per GPa.", "A slope of under 1 eV in the volume is within the method's error, so even its sign is unsure.", "The remaining notes are on the crystal's structure and ground state.", "Without spin–orbit coupling, a wide gap in r²SCAN of an oxide of Bi is typically within about 10% of the measured edge of absorption."]}, "run_times": {"this_property": ["r²SCAN relaxation in a fixed cell, 7 runs (10 atoms, 200 k-points): from 11 s (3 steps) to 16 s (5 steps) on 16 vCPUs (AMD EPYC), summing to 91 s.", "r²SCAN single point with band energies, 3 runs (10 atoms, 48 k-points, bands at 64 k-points): 13 to 14 s each on 4 vCPUs (AMD EPYC), summing to 41 s.", "Together these used 27 vCPU-minutes."]}}